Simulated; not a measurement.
{"formula": "Ca5Co2N6", "space_group": "C2/c", "property": "effective masses", "method": {"name": "r²SCAN without spin–orbit coupling or phonons, as the bare bands' conductivity masses, averaged over each edge's carriers at 300 K", "program": "The DFT code and BoltzTraP2 26.3.1"}, "notes": ["A carrier's mass is the harmonic mean over directions.", "The distance to the next band is the least at one k-point, among the states within 0.1 eV of the edge.", "The moments are held in their order, which a real crystal may have lost at 300 K. Another order, even of nearly the same energy, can halve or double a heavy mass.", "The remaining notes are on the crystal's structure and ground state.", "r²SCAN can choose the wrong magnetic order, or give one to a crystal that really has none."], "caution": "Some of these results are doubtful; see the notes after them.", "structure": {"cell": {"a": 9.979, "b": 6.065, "c": 12.632, "beta": 102.53}, "sites": [["Ca", "4e", 0, 0.133, 0.25], ["Ca", "8f", 0.0672, 0.2418, 1.0007], ["Ca", "8f", 0.158, 0.3928, 0.7247], ["Co", "8f", 0.2233, 0.3693, 0.427], ["N", "8f", 0.049, 0.4624, 0.3719], ["N", "8f", 0.1427, 0.0337, 0.6451], ["N", "8f", 0.2214, 0.0556, 0.4269]], "relaxed_in": "r²SCAN", "starting_structure": "a calculated one from the Materials Project"}, "values": {"electron_mass_mₑ": 5.2, "electron_masses_by_direction_mₑ": {"at 8° from the normal to the ab plane": 3.8, "along b": 4.6, "at 8° from a": 10}, "electron_density_of_states_mass_mₑ": 7.3, "effective_density_of_conduction_states_at_300_K_per_cm3": 5e+20, "distance_to_the_next_conduction_band_of_its_spin_eV": 0.0, "hole_mass_mₑ": 3.0, "hole_masses_by_direction_mₑ": {"at 4° from a": 1.6, "at 4° from the normal to the ab plane": 3.8, "along b": 7.8}, "hole_density_of_states_mass_mₑ": 3.1, "effective_density_of_valence_states_at_300_K_per_cm3": 1.4e+20, "distance_to_the_next_valence_band_of_its_spin_eV": 0.0}, "ground_state": {"method": "r²SCAN", "program": "dft", "energy_above_hull_meV_per_atom": 83, "magnetic_order": "antiferromagnetic"}, "notes_on_the_results": {"notes": ["The gap of these bands, 0.44 eV, is well under HSE06's, 1.66, but HSE06 can overstate the gaps of such compounds, so either may be the nearer.", "The real crystal may be a metal, without these band edges.", "The magnetic cell is twice as large as the crystal's primitive cell. That folds the bands, so the next band can be the same one, brought from another wavevector.", "The remaining notes are on the crystal's structure and ground state.", "Without a U, the gap in r²SCAN of a compound with moments on an open d shell can be several times too narrow."], "on_the_method": {"known_error": "We have no test on magnets or on bands as narrow as its electrons', whose masses depend strongly on the functional, and whose real carriers often hop as small polarons."}}, "run_times": {"this_property": ["r²SCAN single point with band energies, 8 runs (52 atoms, 60 k-points, spin-polarised): from 37 s (bands at 1 k-point) to 5.0 min (bands at 160 k-points) on 16 vCPUs (AMD EPYC), summing to 26 min.", "BoltzTraP2, band interpolation and Boltzmann transport (52 atoms, 28 bands, 451 irreducible k-points): 6 s on 4 vCPUs (Intel Xeon).", "Together these used 7.0 vCPU-hours."]}}